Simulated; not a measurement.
{"formula": "Y4PNS2", "space_group": "P2/m", "property": "optical response and colour of a metal", "method": {"name": "r²SCAN", "program": "dft", "known_error": "In our tests on 21 metals, its reflectance near 633 nm missed the measured one by 4 percentage points in the median, but by 19 to 28 in copper, TiN and AuAl₂, and in an earlier test by 38 in VN."}, "notes": ["The spectrum is that of independent particles, without local fields or spin–orbit coupling. The free electrons' damping isn't calculated, but taken as 0.1 eV. The transitions between bands are smeared by 0.1 eV, and their lifetimes, which would smooth peaks and dips, are left out.", "A reflectance is a flat surface's at normal incidence, and the colour is that of its mirror reflection in daylight. They and ε are means over polarisations. The film is free-standing and has that mean ε, and the sunlight is AM1.5G. The sphere is far smaller than the wavelength, and a value for a range is a mean over photon energy. The dip is the lowest clear local minimum from 390 to 750 nm, and its place is only rough.", "The lowest plasmon is taken as the first energy at which ε₁ rises through zero with an ε₂ under 2, or under 5 if that zero is sharp. The strongest peak of energy loss can lie far higher."], "structure": {"cell": {"a": 6.621, "b": 3.8, "c": 6.721, "beta": 109.02}, "sites": [["Y", "2m", 0.278, 0, 0.7823], ["Y", "2n", 0.2639, 0.5, 0.2275], ["P", "1a", 0, 0, 0], ["N", "1e", 0.5, 0.5, 0], ["S", "1f", 0, 0.5, 0.5], ["S", "1g", 0.5, 0, 0.5]], "relaxed_in": "r²SCAN", "starting_structure": "a calculated one from the Alexandria database"}, "values": {"unscreened_plasma_energy_of_free_electrons_eV": 3.98, "least_unscreened_plasma_energy_over_polarisations_eV": 3.68, "polarisation_of_plasmon_and_onset": "in the direction in which the crystal conducts best", "lowest_plasmon_eV": 2.02, "interband_onset_eV": null, "width_of_clear_window_above_plasmon_eV": 0.0, "reflectance_percent": {"450 nm": 19, "550 nm": 10, "633 nm": 30, "650 nm": 34}, "permittivity_at_633_nm": {"ε1": -0.19, "ε2": 3.1}, "dip_in_reflectance": {"wavelength_nm": 540, "reflectance_percent": 10}, "interband_ε2": {"0.5 eV": 33, "0.75 eV": 18, "1 eV": 8.7, "1.25 eV": 6.2, "1.5 eV": 4.2, "2 eV": 2.7, "3 eV": 3.5, "5 eV": 6.5}, "plasmonic_quality_−ε1/ε2_at_633_nm": 0.06, "colour_CIELAB": {"L*": 44, "a*": 28, "b*": -9, "C*": 29}, "sunlight_absorbed_by_an_opaque_piece_percent": 55, "daylight_through_a_10_nm_film_percent": 80, "width_of_hyperbolic_range_eV": 0.0, "absorption_of_a_small_sphere_in_water_um2_per_um3": {"400 to 700 nm": 17, "700 to 1350 nm": 21}, "mean_interband_ε2_from_800_to_2500_nm": 13}, "ground_state": {"method": "r²SCAN", "program": "dft", "energy_above_hull_meV_per_atom": 80, "magnetic_order": "none"}, "notes_on_the_results": {"notes": ["The free electrons' plasma energy is 3.98 eV (4.3 nearly perpendicular to the bc plane, 4.0 along b and 3.7 at 6° from c). The plasmon is given for light polarised in the direction in which the crystal conducts best. With the transitions between bands, the lowest plasmon lies at 2.02 eV, where that polarisation's ε₁ rises through zero and ε₂, with the free electrons' part, is 1.9.", "Up to 8 eV, the mean ε₂ of the transitions between bands has a local peak of 34 at 0.4 eV. For light polarised in the direction in which the crystal conducts best, the ε₂ of the transitions between bands is already over 1 at 0.3 eV, the lowest energy that is looked at, so no onset is given. It is over 1 at the plasmon, so no clear window, in which it would stay under 1, opens there.", "At 633 nm, by axis, ε is −0.97 + 2.2i along b, −0.57 + 2.1i at 5° from a and 0.95 + 5.0i nearly perpendicular to the ab plane. Depending on the polarisation, the reflectance runs from 27 to 34%, a contrast of 6 points by the unrounded values.", "Between 0.5 and 5 eV, a small sphere of it in water absorbs with its most prominent peak at 1.76 eV, where its cross-section for each volume is 46 μm² per μm³ and ε is −3.0 + 3.0i for the polarisation that absorbs most. The sphere's plasmon needs ε₁ near −3.5 and a small ε₂.", "From 1.61 eV to 2.06 eV, ε₁ is negative for one polarisation and positive for another, and that is the widest of several such stretches. But to count as hyperbolic it has to be larger in size than ε₂ in both, and no such range is 0.05 eV wide. Within that stretch it comes nearest at 1.76 eV, where ε is −3.0 + 3.0i along b and 1.6 + 4.9i at 9° from c."]}, "run_times": {"this_property": ["r²SCAN single point with independent-particle optics (8 atoms, 384 k-points, 192-point k-mesh for the optics, 101 bands, k·p interpolation between the k-points): 70 s on 4 vCPUs (Intel Xeon)."]}}